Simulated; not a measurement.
{"formula": "NiTi2O5", "space_group": "Cmcm", "property": "surface energy and band edges", "of": {"face": "(1 1 0)", "termination": "2 O, with O at 0.32 Å beneath it as cut"}, "method": {"name": "r²SCAN+U (U = 2.4 eV on Ni and 1.4 eV on Ti) on a slab, with HSE06 for the band edges that are marked so", "program": "dft", "known_error": "Magnets with a gap are untested, and on ten faces of other crystals ionisation energies were on average 0.8 eV too low in r²SCAN and 0.4 eV off in HSE06, and up to 1.7 and 1.1 too low. No slab in those tests had a U."}, "notes": ["The slab was started in the crystal's magnetic order, and no other was tried at the face.", "The moments are sizes, for each element's outermost atoms, however deep those lie. Each is within a sphere whose radius is about 0.4 of its atom's shortest bond, so a change in that bond at the face changes the value by that alone.", "The cut breaks 7.8 Ti–O (1.95 Å) and 3.9 Ni–O (2.05 Å) bonds per nm², for the two new faces together.", "With a U, the d or f electrons at a face may have several states, and no other was sought.", "The slab is bare and stoichiometric. A learned potential (PET-OMat) chose its cut and starting positions, from which r²SCAN+U relaxed it, with its middle held. A reconstruction may have been missed.", "The remaining notes are on the crystal's structure and ground state.", "In our tests on oxides of divalent Mn or Ni, the gap in r²SCAN with a U was mostly too narrow, by up to 1.8 eV.", "r²SCAN+U can choose the wrong magnetic order, or give one to a crystal that really has none."], "caution": "Some of these results are doubtful; see the notes after them.", "structure": {"cell": {"a": 3.788, "b": 9.613, "c": 9.963}, "sites": [["Ni", "4c", 0, 0.1941, 0.25], ["Ti", "8f", 0, 0.1354, 0.5678], ["O", "4c", 0, 0.7758, 0.25], ["O", "8f", 0, 0.0467, 0.1128], ["O", "8f", 0, 0.3153, 0.0624]], "relaxed_in": "r²SCAN+U (U = 2.4 eV on Ni and 1.4 eV on Ti)", "starting_structure": "a calculated one from the Open Quantum Materials Database", "slab": {"atoms": 80, "thickness_A": 17.6, "surface_cell": {"a": 5.17, "b": 9.96, "gamma": 90.0}}}, "values": {"surface_energy_J_per_m2": 0.85, "ionisation_energy_eV": 6.55, "electron_affinity_eV": 4.03, "ionisation_energy_hse06_eV": 7.09, "electron_affinity_hse06_eV": 3.77, "gap_at_face_eV": 2.52, "tensile_surface_stress_averaged_over_directions_N_per_m": 1.5, "outer_atoms_move_out_from_slab_middle_A": {"O": -0.08}, "moment_within_spheres_of_topmost_atoms_μB": {"Ni": 1.65}, "their_moment_within_spheres_in_the_crystal_μB": {"Ni": 1.68}}, "ground_state": {"method": "r²SCAN+U", "program": "dft", "energy_above_hull_meV_per_atom": 34, "magnetic_order": "antiferromagnetic"}, "notes_on_the_results": {"notes": ["The surface stress isn't converged with thickness: a thinner slab gives 1.2 N/m."]}, "run_times": {"this_property": ["The learned potential PET-OMat, first guess at the structure, which DFT may not use (16 atoms): 8 s on 4 vCPUs (Intel Xeon).", "The learned potential PET-OMat, screening and relaxations of candidate slabs, 4 runs: from 68 s (at most 96 atoms, 1 face) to 7.7 min (at most 96 atoms, 13 faces) on 16 vCPUs (AMD EPYC), summing to 16 min.", "r²SCAN+U relaxation in a fixed cell, 8 runs (spin-polarised, cell with vacuum): from 58 s (32 atoms, 25 k-points, 6 steps) to 5.7 min (144 atoms, 4 k-points, 8 steps) on 16 vCPUs (AMD EPYC), summing to 24 min.", "r²SCAN+U single point, 15 runs (spin-polarised): from 27 s (32 atoms, 16 k-points, cell with vacuum) to 5.3 min (144 atoms, 9 k-points, cell with vacuum) on 16 vCPUs (AMD EPYC), summing to 25 min.", "r²SCAN+U single point, 2 runs (16 atoms, spin-polarised): 43 s (108 k-points) and 54 s (84 k-points) on 4 vCPUs (AMD EPYC).", "r²SCAN+U single point with band energies, 4 runs (spin-polarised, cell with vacuum): from 2.7 min (48 atoms, 36 k-points, bands at 43 k-points) to 9.1 min (144 atoms, 9 k-points, bands at 12 k-points) on 16 vCPUs (AMD EPYC), summing to 22 min.", "r²SCAN+U single point with band energies (16 atoms, 81 k-points, bands at 1 k-point, spin-polarised): 38 s on 4 vCPUs (AMD EPYC).", "HSE06 single point with band energies (16 atoms, 81 k-points, bands at 2 k-points, spin-polarised): 92 s on 16 vCPUs (AMD EPYC).", "HSE06 single point, 2 runs (spin-polarised, cell with vacuum): 26 min (32 atoms, 16 k-points) and 52 min (48 atoms, 6 k-points) on 16 vCPUs (AMD EPYC).", "HSE06 single point, unfinished (96 atoms, 4 k-points, spin-polarised, cell with vacuum): 5.0 h on 32 vCPUs (AMD EPYC).", "HSE06 single point, unfinished (64 atoms, 8 k-points, spin-polarised, cell with vacuum): 5.0 h on 16 vCPUs (AMD EPYC).", "Together these used 284 vCPU-hours.", "These runs were for 4 cuts of its faces together."]}}